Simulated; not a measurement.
{"formula": "Y4AgAl12", "space_group": "Im-3m", "property": "plasma frequency and Fermi velocity", "method": {"name": "r²SCAN", "program": "The DFT code and BoltzTraP2 26.3.1", "known_error": "In our tests on 28 metals, its plasma frequencies missed the measured ones by 13% in the median and were mostly too high, most of all in the magnets Fe and FeSn, at 1.7 and 2.6 times the measured."}, "notes": ["BoltzTraP2 interpolated the bands from 413 irreducible k-points. The sums over the Fermi surface are at 300 K, without spin–orbit coupling. The plasma frequency is Drude's, unscreened. All electrons are taken to have one mean free path λ, which isn't calculated. Correlations that make electrons heavier are left out."], "values": {"plasma_frequency_eV": 3.49, "rms_fermi_velocity_1e5_m_per_s": 5.47, "resistivity_times_mean_free_path_1e-16_ohm_m2": 23.6}, "structure": {"cell": {"a": 8.676}, "sites": [["Y", "8c", 0.25, 0.25, 0.25], ["Ag", "2a", 0, 0, 0], ["Al", "12d", 0.25, 0, 0.5], ["Al", "12e", 0.3024, 0, 0]], "relaxed_in": "r²SCAN", "starting_structure": "a calculated one from the Alexandria database"}, "ground_state": {"method": "r²SCAN", "program": "dft", "energy_above_hull_meV_per_atom": 14, "magnetic_order": "none"}, "notes_on_the_results": {"notes": ["On their own k-mesh, these sums have 0.30 states per eV and atom at the Fermi level."]}, "run_times": {"this_property": ["r²SCAN single point with band energies (17 atoms, 6×6×6 k-mesh, bands at 16 k-points): 12 s on 4 vCPUs (AMD EPYC).", "r²SCAN single point with band energies, 8 runs (17 atoms, 6×6×6 k-mesh): from 9 s (bands at 35 k-points) to 23 s (bands at 320 k-points) on 16 vCPUs (AMD EPYC), summing to 2.2 min.", "BoltzTraP2, band interpolation and Boltzmann transport, 5 runs (17 atoms): from 4 s (7 bands, 16 irreducible k-points) to 7 s (7 bands, 413 irreducible k-points) on 4 vCPUs (Intel Xeon), summing to 26 s.", "Together these used 38 vCPU-minutes."]}}